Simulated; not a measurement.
{"formula": "EuTaO4", "space_group": "P2/c", "property": "effective masses", "method": {"name": "r²SCAN without spin–orbit coupling or phonons, as the bare bands' conductivity masses, averaged over each edge's carriers at 300 K", "program": "The DFT code and BoltzTraP2 26.3.1", "known_error": "We have no test on magnets or on bands as narrow as its electrons' and holes', whose masses depend strongly on the functional, and whose real carriers often hop as small polarons."}, "notes": ["A carrier's mass is the harmonic mean over directions.", "The distance to the next band is the least at one k-point, among the states within 0.1 eV of the edge.", "Spin–orbit coupling on its heavy atoms can change the masses markedly.", "The moments are held in their order, which a real crystal may have lost at 300 K. Another order, even of nearly the same energy, can halve or double a heavy mass.", "Values are capped at 50 mₑ. A heavier mass is only rough, and the interpolation's noise can make it far too light.", "Coordinates of k are in the reciprocal axes of the conventional cell.", "The remaining notes are on the crystal's structure and ground state.", "r²SCAN puts Eu's filled 4f levels too high, which narrows the gap of a compound of divalent Eu or closes it, and its volume can be 5% too small. It also binds trivalent Eu too weakly, by about 0.6 eV for each Eu atom beyond its usual error, in our test against measurement.", "Beside the open 4f shell of trivalent Ce, Eu or Yb, the gap in r²SCAN usually opens at the 4f levels, and was 4 to 8 times too narrow in our tests on five oxides.", "With spin–orbit coupling a gap in r²SCAN is usually too narrow, so it needn't be nearer the real one than the gap without.", "r²SCAN can choose the wrong magnetic order, or give one to a crystal that really has none."], "caution": "Some of these results are doubtful; see the notes after them.", "structure": {"cell": {"a": 5.193, "b": 5.51, "c": 5.362, "beta": 96.54}, "sites": [["Eu", "2e", 0, 0.2358, 0.25], ["Ta", "2f", 0.5, 0.6925, 0.25], ["O", "4g", 0.2563, 0.0855, 0.6035], ["O", "4g", 0.2722, 0.4391, 0.9913]], "relaxed_in": "r²SCAN", "starting_structure": "a calculated one from the Materials Project"}, "values": {"electron_mass_mₑ": 33, "electron_masses_by_direction_mₑ": {"at 6° from [10−1]": 20, "at 4° from [101]": 34, "along b": "over 50"}, "electron_density_of_states_mass_mₑ": 21, "effective_density_of_conduction_states_at_300_K_per_cm3": 2.4e+21, "conduction_bottom_at": "zone-boundary point k = (0, 0.5, 0.5)", "distance_to_the_next_conduction_band_of_its_spin_eV": 3.54, "hole_mass_mₑ": 9.3, "hole_masses_by_direction_mₑ": {"at 14° from the normal to the bc plane": 4.3, "at 14° from c": 16, "along b": 36}, "hole_density_of_states_mass_mₑ": 9.4, "effective_density_of_valence_states_at_300_K_per_cm3": 7.3e+20, "valence_top_at": "Γ", "distance_to_the_next_valence_band_of_its_spin_eV": 0.01}, "ground_state": {"method": "r²SCAN", "program": "dft", "energy_above_hull_meV_per_atom": 0, "magnetic_order": "antiferromagnetic", "kind_of_order_is_decided_in_this_method": false}, "notes_on_the_results": {"notes": ["Electrons, whose edge lies at the zone-boundary point k = (0, 0.5, 0.5): 19.7 mₑ at 6° from [10−1], 34.4 at 4° from [101] and 86 along b, with a harmonic mean of 32.8. Their density-of-states mass, with all bands and valleys, is 20.7 mₑ. At the edge's own wavevector, the next band of its spin lies 3.66 eV higher. Among the states within 0.1 eV of the edge, that vertical distance falls to about 3.54 eV.", "The gap of these bands, 0.78 eV, is well under HSE06's, 3.50, so their edges may be other states than the real ones, or have other shapes.", "The remaining notes are on the crystal's structure and ground state.", "Its Eu has a moment of about 6 μB, which marks it as trivalent, or nearly so. The real trivalent ion has no moment in its ground state, since its orbital moment, which is left out here, cancels its spin. r²SCAN also puts its one empty majority-spin 4f level at or just above the Fermi level, which closes any real gap or makes it far too narrow.", "The magnetic order is undecided, since the lowest states are too close to rank with confidence.", "The gap depends on the order: in r²SCAN and on the same k-points, another state, with a net moment of 6.0 μB per formula unit, has a gap that is 0.19 eV narrower."]}, "run_times": {"this_property": ["r²SCAN single point with band energies, 5 runs (12 atoms, 240 k-points, spin-polarised): from 20 s (bands at 5 k-points) to 52 s (bands at 320 k-points) on 16 vCPUs (AMD EPYC), summing to 3.2 min.", "BoltzTraP2, band interpolation and Boltzmann transport (12 atoms, 12 bands, 374 irreducible k-points): 11 s on 4 vCPUs (AMD EPYC).", "Together these used 52 vCPU-minutes."]}}